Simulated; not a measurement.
{"formula": "ZnNiP4O12", "space_group": "C2/c", "property": "effective masses", "method": {"name": "r²SCAN+U without spin–orbit coupling or phonons, as the bare bands' conductivity masses, averaged over each edge's carriers at 300 K", "program": "The DFT code and BoltzTraP2 26.3.1"}, "notes": ["A carrier's mass is the harmonic mean over directions.", "The distance to the next band is the least at one k-point, among the states within 0.1 eV of the edge.", "The moments are held in their order, which a real crystal may have lost at 300 K. Another order, even of nearly the same energy, can halve or double a heavy mass.", "Values are capped at 50 mₑ. A heavier mass is only rough, and the interpolation's noise can make it far too light.", "These masses can depend strongly on the U, and with the same U two codes differed by a quarter in one of our tests. Real carriers in such a crystal may hop as small polarons, which are left out.", "Coordinates of k are in the reciprocal axes of the conventional cell.", "The remaining notes are on the crystal's structure and ground state.", "In our tests on oxides of divalent Mn or Ni, the gap in r²SCAN with a U was mostly too narrow, by up to 1.8 eV.", "r²SCAN+U can choose the wrong magnetic order, or give one to a crystal that really has none."], "caution": "Some of these results are doubtful; see the notes after them.", "structure": {"cell": {"a": 11.695, "b": 8.265, "c": 9.898, "beta": 118.53}, "sites": [["Zn", "4e", 0, 0.5514, 0.25], ["Ni", "4c", 0.25, 0.25, 0], ["P", "8f", 0.01, 0.2374, 0.4777], ["P", "8f", 0.1966, 0.0071, 0.6981], ["O", "8f", 0.034, 0.3808, 0.4074], ["O", "8f", 0.0498, 0.2563, 0.9174], ["O", "8f", 0.0749, 0.1093, 0.1536], ["O", "8f", 0.1447, 0.1433, 0.5677], ["O", "8f", 0.2019, 0.4148, 0.8232], ["O", "8f", 0.2344, 0.0749, 0.8508]], "relaxed_in": "r²SCAN+U (U = 2.4 eV on Ni)", "starting_structure": "a calculated one from the Materials Project"}, "values": {"electron_mass_mₑ": "over 50", "electron_masses_by_direction_mₑ": {"at 5° from a": "over 50", "along b": "over 50", "at 5° from the normal to the ab plane": "over 50"}, "electron_density_of_states_mass_mₑ": 28, "effective_density_of_conduction_states_at_300_K_per_cm3": 3.7e+21, "conduction_bottom_at": "zone-boundary point k = (1, 0, −0.5)", "distance_to_the_next_conduction_band_of_its_spin_eV": 0.13, "hole_mass_mₑ": 5.2, "hole_masses_by_direction_mₑ": {"along c": 3.1, "along b": 4.3, "normal to the bc plane": "over 50"}, "hole_density_of_states_mass_mₑ": 8.8, "effective_density_of_valence_states_at_300_K_per_cm3": 6.5e+20, "valence_top_at": "Γ", "distance_to_the_next_valence_band_of_its_spin_eV": 0.02}, "ground_state": {"method": "r²SCAN+U", "program": "dft", "energy_above_hull_meV_per_atom": 1, "magnetic_order": "antiferromagnetic"}, "notes_on_the_results": {"notes": ["Electrons, whose edge lies at the zone-boundary point k = (1, 0, −0.5): 540 mₑ at 5° from a, 1000 along b and 1900 at 5° from the normal to the ab plane, with a harmonic mean of 890. Their density-of-states mass, with all bands and valleys, is 27.9 mₑ. At the edge's own wavevector, the next band of its spin lies 0.16 eV higher. Among the states within 0.1 eV of the edge, that vertical distance falls to about 0.13 eV.", "Holes, whose edge lies at Γ: 3.10 mₑ along c, 4.27 along b and 59 normal to the bc plane, with a harmonic mean of 5.23. Their density-of-states mass, with all bands and valleys, is 8.77 mₑ. At the edge's own wavevector, the next band of its spin lies 0.17 eV lower. Among the states within 0.1 eV of the edge, that vertical distance falls to about 0.02 eV."], "on_the_method": {"known_error": "We have no test on magnets or on bands as narrow as its electrons' and holes', whose masses depend strongly on the functional and the U, and whose real carriers often hop as small polarons."}}, "run_times": {"this_property": ["r²SCAN+U single point with band energies, 6 runs (36 atoms, 100 k-points, spin-polarised): from 33 s (bands at 1 k-point) to 2.0 min (bands at 310 k-points) on 16 vCPUs (AMD EPYC), summing to 9.1 min.", "BoltzTraP2, band interpolation and Boltzmann transport (36 atoms, 16 bands, 607 irreducible k-points): 9 s on 4 vCPUs (AMD EPYC).", "Together these used 2.4 vCPU-hours."]}}